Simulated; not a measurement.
{"formula": "C8H7IO", "space_group": "Cc", "property": "spin–orbit splittings at the band edges", "method": {"name": "r²SCAN with spin–orbit coupling", "program": "dft", "known_error": "In our tests on 11 semiconductors with no atom heavier than tellurium, r²SCAN's split-off energies were typically 5% under the measured ones (in Carrier and Wei, arXiv:cond-mat/0403409), while its gaps are usually too narrow, and its spin splittings have had only one test against measurement (Sakano et al., arXiv:1205.3005)."}, "notes": ["The bands, and so the gap, were made self-consistent with spin–orbit coupling, with no atom moved.", "Coordinates of k are in the reciprocal axes of the conventional cell.", "The remaining notes are on the crystal's structure and ground state.", "In a crystal of molecules, the gap in r²SCAN+rVV10 was typically 35 to 45% narrower than by G₀W₀ in our tests.", "With spin–orbit coupling a gap in r²SCAN+rVV10 is usually too narrow, so it needn't be nearer the real one than the gap without."], "structure": {"cell": {"a": 19.18, "b": 6.822, "c": 5.807, "beta": 94.27}, "sites": [["C", "4a", 0, 0.1831, 0], ["C", "4a", 0.0322, 0.3086, 0.3836], ["C", "4a", 0.0508, 0.2417, 0.1697], ["C", "4a", 0.2813, 0.2708, 0.6147], ["C", "4a", 0.3355, 0.2331, 0.8088], ["C", "4a", 0.4102, 0.24, 0.7569], ["C", "4a", 0.43, 0.3057, 0.5432], ["C", "4a", 0.462, 0.1835, 0.9259], ["H", "4a", 0.0148, 0.1299, 0.835], ["H", "4a", 0.0721, 0.3537, 0.515], ["H", "4a", 0.2299, 0.2298, 0.6655], ["H", "4a", 0.2926, 0.1917, 0.4588], ["H", "4a", 0.2807, 0.4276, 0.5728], ["H", "4a", 0.3909, 0.3476, 0.4076], ["H", "4a", 0.4464, 0.1319, 0.0907], ["O", "4a", 0.3193, 0.202, 0.0062], ["I", "4a", 0.156, 0.2317, 0.097]], "relaxed_in": "r²SCAN+rVV10", "starting_structure": "a measured one from the Crystallography Open Database"}, "values": {"r²SCAN_gap_without_the_coupling_eV": 3.03, "r²SCAN_gap_with_the_coupling_eV": 2.88, "valence_top_at": "near k = (0.03, 0.03, 0)", "conduction_bottom_at": "near k = (0.08, 0.45, 0.15)", "valence_spin_splitting_meV": 6, "valence_spin_splitting_coefficient_α_eV_Å": 0.11, "conduction_spin_splitting_meV": 6}, "ground_state": {"method": "r²SCAN+rVV10", "program": "dft", "energy_above_hull_meV_per_atom": 192, "magnetic_order": "none"}, "notes_on_the_results": {"notes": ["Without the coupling, neither edge is a threefold level that lies clear of the other bands, so no split-off energy is given.", "Spins at the valence edge: the band's two branches lie 5.6 meV apart. The edge lies 0.027 Å⁻¹ from Γ, where time reversal makes them meet, and 1.4 meV higher than the band there. Near Γ they part by 2αk, with a linear coefficient α of 0.11 eV Å along [0 1 0] and next to nothing across it. The spins keep mostly to one axis, along [2 0 −3]. Their component along it makes up 99% of their squared length, with each direction of k weighted by its splitting squared. Rashba's pattern makes up 53% of the spins' squared length, with the same weights.", "Spins at the conduction edge: the band's two branches lie 6.1 meV apart. The edge is a valley away from the k-points at which time reversal makes them meet, so it has no linear coefficient.", "The remaining notes are on the crystal's structure and ground state.", "Its volume ends 6% smaller than in the measured structure from which it began. The calculation leaves out thermal and zero-point expansion."]}, "run_times": {"this_property": ["r²SCAN single point (34 atoms, 24 k-points): 23 s on 4 vCPUs (Intel Xeon).", "r²SCAN single point (34 atoms, 120 k-points): 17 s on 16 vCPUs (Intel Xeon).", "r²SCAN single point with band energies, 3 runs (34 atoms, 24 k-points): from 7 s (bands at 27 k-points) to 28 s (bands at 63 k-points) on 16 vCPUs, summing to 47 s.", "r²SCAN+SOC single point with band energies (34 atoms, 24 k-points, with a search for the band edges over many further k-points): 92 s on 16 vCPUs (AMD EPYC).", "Together these used 43 vCPU-minutes."]}}